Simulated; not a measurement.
{"conductor": "Ru (hcp)", "grain_boundary": "asymmetric 70° boundary (10 -6 -4 1)/(8 -6 -2 -9)", "guest": "H", "series": ["One H atom in each repeat of the asymmetric 70° boundary (10 -6 -4 1)/(8 -6 -2 -9) of Ru (hcp)"], "method_of_the_energies": "Plane-wave PAW DFT in our DFT code, at 0 K, without vibrations or spin–orbit coupling. The periodic cell has 238 atoms, and two boundaries about 16 Å apart, which an inversion makes alike. r²SCAN relaxed its atoms (to 0.015 eV/Å, on a coarser mesh, and without the program's test for saddles) and its third vector. The energies are single points on a mesh of 20 k-points in the whole zone, in a single layer along the normal, with a Gaussian smearing of 0.15 eV extrapolated to none, and with the search for lower electronic states on. Those in PBEsol and RPBE are on r²SCAN's structures, scaled evenly to each method's own bulk volume. The plane waves fade out smoothly around 540 eV in r²SCAN, 510 eV in PBEsol and 510 eV in RPBE. The segregation energy is the cost of moving the guest to the boundary from the perfect crystal, so a negative one favours the boundary. In the perfect crystal the guest has the lowest of 3 forms that r²SCAN relaxed, in holes that a learned potential proposed or in an atom's place. That cell is fixed, and has 144 sites and 66 k-points. Any of the host's atoms that are gained or lost count at the bulk's energy. The clean boundary has the same cutoffs and k-points.", "method_of_the_resistance": "Landauer transmission at zero bias between two semi-infinite perfect crystals, from plane-wave PAW DFT in our DFT code, in r²SCAN, PBEsol and LAK (the meta-GGA of Lebeda, Aschebrock and Kümmel), all on one structure. The junction's potential comes from a slab of 344 atoms, with about 15 Å or more of each crystal, k-points that span 38 Å or more, a Gaussian smearing of 0.1 eV and no search for lower electronic states. Each crystal's potential comes from a bulk run of its own. The plane waves fade out smoothly around 540 eV in r²SCAN, 510 eV in PBEsol and 570 eV in LAK. The conductance per area, G, is averaged over the electrons' energies at 300 K, with the atoms at rest, and is summed over 52 inequivalent k-points in r²SCAN, on a fixed mesh of 10×10. With G₁ and G₂ the perfect crystals' ballistic conductances, the specific resistance is 1/G − (1/G₁ + 1/G₂)/2, a formula that takes the arriving electrons' directions to be randomised. 1 fΩ m² is 10⁻¹⁵ Ω m². The junction is one boundary of the periodic cell, cut midway to the next on each side, and not relaxed again. The program's second, refined self-consistent run was left out.", "structure_found_by": "The clean boundary is the lowest that r²SCAN relaxed after a search on learned potentials. The learned potential PET-MAD relaxed one H atom in each of 152 of the boundary's holes, which gave 112 unlike sites that lie within 4 Å of its plane and beside a disturbed atom. This series takes that potential's three lowest, and others spread evenly over its ranks. This one was number 102 from the lowest, and r²SCAN relaxed it, with no annealing. The guests repeat with the cell.", "tests": "For three lone O and C atoms at such boundaries in Ru and Cu, finer meshes at the boundary changed the segregation energy by at most 0.025 eV (2.5%). A finer sum over k-points, with 15 Å of each crystal in place of 11, changed the added resistance by at most 3% of itself. Thicker grains weren't tested with a guest. Without one, grains about 1.7 times as thick changed the resistance by 7% in MoSi2, by 4% in Cu and by under 2% in seven other conductors. On 15 ordered grain boundaries in 11 conductors, 25 Å of each crystal in the slab changed the resistance by at most 0.5%. As a second code, SIESTA with TBtrans repeated 21 of our smaller general boundaries and faults in PBEsol, on the same structures and by the same formula. Of those, 9 had guests, and all were drawn at random. Our DFT code's whole resistance differed from SIESTA's by a median 0.9%, and by at most 19%.", "lab_check": "We found no usable measurement of what a known amount of an impurity adds to a boundary's resistance. On elemental metals' clean boundaries this method missed its lab check, as in earlier studies, since real polycrystals resisted up to several times as much. These energies haven't been compared with measurements.", "geometry": {"chosen": "At random, from the boundaries with unlike planes on the two sides that fit a small periodic cell, are turned by over 15° and lie over 10° from a symmetric one. It stands for a general boundary, but isn't a draw from a real film's.", "lower grain": {"plane": "(10 -6 -4 1)", "along_x": "[0 -1 1 -2]"}, "upper grain": {"plane": "(8 -6 -2 -9)", "along_x": "[-2 -5 7 0]"}, "disorientation_deg": 70, "that_smallest_equivalent_rotation's_axis_from_the_boundary's_normal_deg": 36, "largest_strain_of_either_grain_in_the_plane_percent": 0.14, "r²SCAN_lattice_constants_A": [2.704, 2.704, 4.262]}, "guests_per_nm2": 0.99, "segregation_energy_eV": {"r²SCAN": 0.39, "PBEsol": 0.49, "RPBE": 0.38}, "resistance": {"r²SCAN": {"specific_resistance_fOhm_m2": 0.819, "conductance_per_fOhm_m2": 0.6885, "perfect_crystal's_ballistic_conductance_per_fOhm_m2": {"lower grain": 1.48, "upper grain": 1.69}, "percent_of_channels_reflected": {"lower grain": 53.6, "upper grain": 59.2}, "percent_that_must_reflect_for_want_of_a_channel_at_the_same_wavevector_of_this_cell": {"lower grain": 0.0, "upper grain": 12.0}, "change_in_the_resistance_on_every_other_k_point_percent": 0.0}, "PBEsol": {"specific_resistance_fOhm_m2": 0.821, "conductance_per_fOhm_m2": 0.6862, "perfect_crystal's_ballistic_conductance_per_fOhm_m2": {"lower grain": 1.48, "upper grain": 1.68}, "percent_of_channels_reflected": {"lower grain": 53.5, "upper grain": 59.1}, "percent_that_must_reflect_for_want_of_a_channel_at_the_same_wavevector_of_this_cell": {"lower grain": 0.0, "upper grain": 13.0}, "change_in_the_resistance_on_every_other_k_point_percent": -0.2}, "LAK": {"specific_resistance_fOhm_m2": 0.826, "conductance_per_fOhm_m2": 0.6855, "perfect_crystal's_ballistic_conductance_per_fOhm_m2": {"lower grain": 1.48, "upper grain": 1.69}, "percent_of_channels_reflected": {"lower grain": 53.8, "upper grain": 59.4}, "percent_that_must_reflect_for_want_of_a_channel_at_the_same_wavevector_of_this_cell": {"lower grain": 0.0, "upper grain": 12.0}, "change_in_the_resistance_on_every_other_k_point_percent": -0.1}}, "its_range_across_methods_as_percent_of_their_mean": 0.9, "resistivity_that_one_such_boundary_across_a_line_every_10_nm_would_add_uOhm_cm": {"r²SCAN": 8.19, "PBEsol": 8.21, "LAK": 8.26}, "the_clean_boundary": {"r²SCAN_energy_J_m2": 2.21, "specific_resistance_fOhm_m2": {"r²SCAN": 0.76, "PBEsol": 0.763, "LAK": 0.765}}, "added_resistance": {"fOhm_m2": {"r²SCAN": 0.059, "PBEsol": 0.058, "LAK": 0.061}, "as_percent_of_the_clean": {"r²SCAN": 7.8, "PBEsol": 7.6, "LAK": 7.9}, "agreement": "Every method has the resistance rise.", "fOhm_m2_on_every_other_k_point": {"r²SCAN": 0.056, "PBEsol": 0.056, "LAK": 0.057}}, "the_boundary": {"about": "In r²SCAN, against the perfect crystal with as many atoms. An atom is disturbed if its dozen or so nearest neighbours lie, as a root mean square, over 0.26 Å from their places on either side. Those counts, the distances and the holes are of the host's atoms alone. A guest's neighbours reach to 1.25 times its shortest bond to another element, allowing for the atoms' sizes.", "guests": [{"height_over_the_boundary's_plane_A": -1.7, "neighbours_A": [["Ru", 1.76], ["Ru", 1.78], ["Ru", 1.8], ["Ru", 1.81]], "Voronoi_volume_A3": 8.2, "Bader_charge_e": -0.27}], "the_guest_in_the_bulk": {"sort": "an added atom", "neighbours_A": [["Ru", 1.93], ["Ru", 1.93], ["Ru", 1.93], ["Ru", 1.93], ["Ru", 1.93], ["Ru", 1.93]], "Voronoi_volume_A3": 7.2, "Bader_charge_e": -0.23}, "farthest_that_a_host_atom_moved_A": 0.43, "with_the_guests": {"repeat's_area_A2": 100.7, "excess_volume_A3_per_A2": 0.32, "disturbed_atoms_per_nm2": 39.7, "thickness_of_their_layer_A": 6.9, "change_in_pairs_within_3.24_A_per_nm2": {"Ru–Ru": -19.9}, "shortest_distances_A": {"Ru–Ru": {"here": 2.41, "in_the_bulk": 2.64}}, "roomiest_hole's_distance_to_its_atoms_A": {"here": 2.13, "in_the_bulk": 1.89}}, "clean": {"repeat's_area_A2": 100.7, "excess_volume_A3_per_A2": 0.29, "disturbed_atoms_per_nm2": 38.7, "thickness_of_their_layer_A": 6.9, "change_in_pairs_within_3.24_A_per_nm2": {"Ru–Ru": -16.9}, "shortest_distances_A": {"Ru–Ru": {"here": 2.39, "in_the_bulk": 2.64}}, "roomiest_hole's_distance_to_its_atoms_A": {"here": 2.11, "in_the_bulk": 1.89}}}, "structure": {"repeat_in_the_plane_A": [[9.7382, 0.0, 0.0], [4.1066, 10.3436, 0.0]], "lower_crystal": {"fills_the_heights_below_A": -0.134, "vectors_A": [[-9.7382, 0.0, 0.0], [-4.1066, -10.3436, 0.0], [-3.7427, -2.0334, 0.2681]], "atoms_A": [["Ru", 5.054, 1.687, -1.586], ["Ru", 3.558, 0.169, -0.022]]}, "atoms_between_A": [["Ru", 3.565, 0.168, -0.027], ["Ru", 10.279, 10.175, 0.027], ["Ru", 3.907, 8.488, 0.281], ["Ru", 6.54, 8.137, 0.31], ["Ru", 9.915, 6.446, 0.553], ["Ru", 2.797, 6.117, 0.572], ["Ru", 6.175, 4.413, 0.78], ["Ru", 8.8, 4.065, 0.807], ["Ru", 2.453, 2.382, 1.024], ["Ru", 5.065, 2.045, 1.089], ["Ru", 8.419, 0.345, 1.315], ["Ru", 1.319, 0.011, 1.338], ["Ru", 8.788, 8.663, 1.598], ["Ru", 11.4, 8.319, 1.678], ["Ru", 5.027, 6.62, 1.875], ["Ru", 7.652, 6.281, 1.922], ["Ru", 11.054, 4.583, 2.095], ["Ru", 3.937, 4.254, 2.134], ["Ru", 9.945, 2.193, 2.412], ["Ru", 7.314, 2.558, 2.419], ["Ru", 3.555, 0.506, 2.656], ["Ru", 6.171, 0.201, 2.69], ["Ru", 3.906, 8.845, 2.909], ["Ru", 6.496, 8.488, 2.968], ["Ru", 9.94, 6.793, 3.245], ["Ru", 2.783, 6.479, 3.283], ["Ru", 8.815, 4.45, 3.434], ["Ru", 6.175, 4.758, 3.475], ["Ru", 2.468, 2.691, 3.722], ["Ru", 5.064, 2.391, 3.753], ["Ru", 8.392, 0.688, 3.942], ["Ru", 1.354, 0.317, 3.984], ["Ru", 8.847, 9.026, 4.183], ["Ru", 11.439, 8.721, 4.423], ["Ru", 7.557, 6.679, 4.496], ["Ru", 4.981, 7.065, 4.664], ["Ru", 3.951, 4.626, 4.747], ["Ru", 11.031, 4.839, 4.753], ["Ru", 10.058, 2.366, 5.032], ["H", 8.86, 3.683, 5.07], ["Ru", 7.278, 2.911, 5.132], ["Ru", 3.57, 0.817, 5.371], ["Ru", 6.164, 0.512, 5.476], ["Ru", 6.967, 8.705, 5.999], ["Ru", 12.094, 6.8, 6.027], ["Ru", 8.813, 5.195, 6.045], ["Ru", 9.546, 7.636, 6.117], ["Ru", 6.149, 5.243, 6.235], ["Ru", 4.986, 2.856, 6.276], ["Ru", 8.618, 0.181, 6.432], ["Ru", 2.369, 2.84, 6.581], ["Ru", 1.337, 0.288, 6.6], ["Ru", 4.376, 8.362, 6.691], ["Ru", 3.64, 5.008, 7.16], ["Ru", 9.438, 2.476, 7.362], ["Ru", 11.333, 8.803, 7.441], ["Ru", 10.796, 4.91, 7.465], ["Ru", 6.941, 1.902, 7.69], ["Ru", 7.666, 6.886, 7.87], ["Ru", 8.845, 9.262, 8.07], ["Ru", 7.901, 4.314, 8.115], ["Ru", 4.19, 1.516, 8.165], ["Ru", 5.112, 6.568, 8.5], ["Ru", 6.146, 8.956, 8.596], ["Ru", 5.449, 3.907, 8.604], ["Ru", 1.639, 1.324, 8.792], ["Ru", 12.14, 6.293, 9.022], ["Ru", 2.758, 3.601, 9.088], ["Ru", 8.782, 0.869, 9.24], ["Ru", 3.559, 8.592, 9.293], ["Ru", 9.51, 5.858, 9.542], ["Ru", 9.926, 3.255, 9.687], ["Ru", 6.141, 0.475, 9.744], ["Ru", 10.644, 8.27, 9.843], ["Ru", 6.893, 5.5, 10.113], ["Ru", 7.282, 2.81, 10.174], ["Ru", 8.022, 7.888, 10.308], ["Ru", 3.522, 0.115, 10.322], ["Ru", 4.281, 5.14, 10.604], ["Ru", 4.654, 2.47, 10.67], ["Ru", 5.026, 10.112, 10.842], ["Ru", 5.41, 7.52, 10.915], ["Ru", 11.42, 4.791, 11.168], ["Ru", 2.05, 2.136, 11.251], ["Ru", 12.132, 9.741, 11.401], ["Ru", 12.527, 7.152, 11.459], ["Ru", 8.782, 4.401, 11.696], ["Ru", 9.159, 1.756, 11.742], ["Ru", 9.501, 9.376, 11.938], ["Ru", 9.897, 6.776, 11.984], ["Ru", 6.156, 4.019, 12.232], ["Ru", 6.523, 1.384, 12.261], ["Ru", 6.901, 9.011, 12.467], ["Ru", 7.282, 6.409, 12.53], ["Ru", 3.545, 3.656, 12.765], ["Ru", 3.914, 1.029, 12.808], ["Ru", 4.279, 8.652, 13.023], ["Ru", 4.66, 6.038, 13.059], ["Ru", 10.647, 3.288, 13.299], ["Ru", 1.288, 0.666, 13.34], ["Ru", 11.392, 8.28, 13.558], ["Ru", 11.773, 5.662, 13.605], ["Ru", 8.024, 2.91, 13.825], ["Ru", 8.406, 0.29, 13.873], ["Ru", 8.776, 7.909, 14.093], ["Ru", 9.152, 5.297, 14.14], ["Ru", 5.409, 2.548, 14.366], ["Ru", 9.892, 10.271, 14.407], ["Ru", 6.151, 7.544, 14.63], ["Ru", 6.529, 4.93, 14.673], ["Ru", 2.788, 2.18, 14.901], ["Ru", 7.269, 9.902, 14.941], ["Ru", 3.531, 7.17, 15.163], ["Ru", 3.908, 4.555, 15.212], ["Ru", 9.901, 1.811, 15.437], ["Ru", 4.647, 9.543, 15.484], ["Ru", 10.646, 6.803, 15.7], ["Ru", 11.023, 4.188, 15.744], ["Ru", 7.282, 1.445, 15.977], ["Ru", 11.766, 9.171, 16.02]], "upper_crystal": {"fills_the_heights_above_A": 16.126, "vectors_A": [[-9.7382, 0.0, 0.0], [-4.1066, -10.3436, 0.0], [0.7426, 4.988, 0.2679]], "atoms_A": [["Ru", 8.024, 6.433, 16.238], ["Ru", 8.402, 3.817, 16.282]]}}, "run_times": ["relaxations of the guest in the boundary's holes, on the learned potential PET-MAD (238 atoms): 523 s on 32 vCPUs (Intel Xeon).", "r²SCAN relaxation of the boundary with its guest, in our DFT code (238 atoms): 287 s on 32 vCPUs (Intel Xeon).", "r²SCAN single points of the grains' perfect crystals, in our DFT code, 2 runs (2 atoms): 10 to 12 s each on one H200.", "r²SCAN relaxation of the clean boundary, in our DFT code (236 atoms): 16 s on one H200.", "relaxations of the guest in the perfect crystal's holes, on the learned potential PET-MAD (145 atoms): 96 s on 32 vCPUs (AMD EPYC).", "r²SCAN relaxation of the guest in the perfect crystal, in our DFT code, 3 runs (144 to 145 atoms): 14 to 18 s each on one H200.", "r²SCAN single point of the perfect supercell, in our DFT code (144 atoms): 56 s on 16 vCPUs (AMD EPYC).", "r²SCAN single point of the guest in the perfect crystal, in our DFT code (145 atoms): 90 s on one H200.", "r²SCAN single point of the perfect supercell, in our DFT code (144 atoms): 72 s on one H200.", "PBEsol relaxation of the bulk, in our DFT code (2 atoms): 8 s on 16 vCPUs (AMD EPYC).", "PBEsol single point of the guest in the perfect crystal, in our DFT code (145 atoms): 52 s on one H200.", "PBEsol single point of the perfect supercell, in our DFT code (144 atoms): 40 s on one H200.", "RPBE relaxation of the bulk, in our DFT code (2 atoms): 9 s on 16 vCPUs (AMD EPYC).", "RPBE single point of the guest in the perfect crystal, in our DFT code (145 atoms): 69 s on one H200.", "RPBE single point of the perfect supercell, in our DFT code (144 atoms): 44 s on one H200.", "r²SCAN single point of the bicrystal with its guests, in our DFT code (238 atoms): 96 s on one H100.", "PBEsol single point of the bicrystal with its guests, in our DFT code (238 atoms): 51 s on one H100.", "PBEsol single points of the grains' perfect crystals, in our DFT code (2 atoms): 13 s on one H200.", "RPBE single point of the bicrystal with its guests, in our DFT code (238 atoms): 50 s on one H100.", "RPBE single points of the grains' perfect crystals, in our DFT code (2 atoms): 9 s on one H200.", "r²SCAN single point of the bicrystal, in our DFT code (236 atoms): 90 s on one H200.", "PBEsol single point of the bicrystal, in our DFT code (236 atoms): 50 s on one H200.", "RPBE single point of the bicrystal, in our DFT code (236 atoms): 46 s on one H200.", "r²SCAN transmission in our DFT code (344 atoms): 327 s on one H100.", "PBEsol transmission in our DFT code (344 atoms): 317 s on one H100.", "LAK transmission in our DFT code (344 atoms): 422 s on one H100.", "r²SCAN transmission in our DFT code (343 atoms): 297 s on one H200.", "PBEsol transmission in our DFT code (343 atoms): 279 s on one H200.", "LAK transmission in our DFT code (343 atoms): 324 s on one H200.", "r²SCAN relaxation of the boundary with its guests taken out again, in our DFT code (236 atoms): 301 s on 32 vCPUs (AMD EPYC)."]}